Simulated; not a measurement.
{"formula": "BaGa4Sn12", "space_group": "Im-3", "property": "orbital make-up of the electronic states", "method": {"name": "r²SCAN, with Löwdin's projections of the states", "program": "our DFT code", "known_error": "In our tests on 61 crystals, our DFT code and VASP agreed within 0.05 eV on a centre and 1 point on a share nine times in ten, but another choice of orbitals often changes a share by 10 to 60% of itself, and typically moves a centre by 0.1 eV, or by 0.3 for an early metal's d and 0.7 for a metal's p."}, "notes": ["Our DFT code projects the states on free atoms' orbitals, made orthogonal by Löwdin's method, and our own script averages over energy, so counts and shares are approximate.", "A shell's centre is the mean energy of the middle 80% of its filled states, over all its element's atoms, and its marks are the means around their 10% and 90% points. Its count includes its share of the bonds, so a formally empty shell has one too.", "Energies are from the Fermi level, and states are counted down to −17 eV. A shell may have gaps between its marks, so its centre is a mean and needn't be a level. Weight in a distant band can pull a mark far out, and the centre too.", "Densities of states are of both spins, and are converged to about 5%, except beside narrow peaks and in dips. Those at the Fermi level are averaged over about 0.1 eV, so beside a steep edge they take in its tail.", "The rest of the states lies in shells that aren't named, such as most elements' outer s, or in no orbital, as between the atoms. Most metals' empty p shells aren't projected on, so their neighbours' counts and shares take in part of that weight.", "The empty d shell of Ba is projected on for the shares, and not for the counts.", "The d shell of Ba is wide enough to take in part of the neighbours' states, so its weight at the Fermi level can be too high.", "These states are calculated without spin–orbit coupling, which would split Ba 5p and Sn 5p.", "The remaining notes are on the crystal's structure and ground state.", "r²SCAN puts grey tin, the reference for Sn, about 0.1 eV per atom too far below white tin, the metal (against the real difference in Mehl et al., arXiv:2010.07168). So a metal's formation energy can be about 0.1 eV too high for each Sn atom, as our fit to measured intermetallics also finds, with a wide scatter. That changes its energy above the hull only where elemental Sn is a competing phase."], "values": {"filled_shells": {"Ba 5p": {"electrons_per_atom": 6.0, "centre_eV": -14.34, "lower_mark_eV": -14.4, "upper_mark_eV": -14.2}, "Ga 4s": {"electrons_per_atom": 1.2, "centre_eV": -6.67, "lower_mark_eV": -9.9, "upper_mark_eV": -2.4}, "Ga 4p": {"electrons_per_atom": 2.3, "centre_eV": -3.8, "lower_mark_eV": -8.5, "upper_mark_eV": -0.9}, "Sn 5s": {"electrons_per_atom": 1.5, "centre_eV": -6.95, "lower_mark_eV": -9.8, "upper_mark_eV": -2.5}, "Sn 5p": {"electrons_per_atom": 2.4, "centre_eV": -2.83, "lower_mark_eV": -7.8, "upper_mark_eV": -0.5}}, "states_at_the_fermi_level_per_eV_per_atom": 0.47, "mean_states_per_eV_per_atom_in_ranges_from_the_fermi_level": {"−1.5 to 0 eV": 0.49, "−0.3 to 0 eV": 0.51, "0 to 0.3 eV": 0.38, "0 to 1.5 eV": 0.4}, "shares_at_the_fermi_level_percent": {"Sn 5p": 70, "Sn 5s": 12, "Ga 4p": 10, "Ga 4s": 3, "Ba 5d": 3, "the rest": 3}, "states_at_the_fermi_level_per_eV_per_atom_of_its_element": {"Ba 5d": 0.22, "Ga 4s": 0.058, "Ga 4p": 0.19, "Sn 5s": 0.082, "Sn 5p": 0.46}}, "structure": {"cell": {"a": 9.8}, "sites": [["Ba", "2a", 0, 0, 0], ["Ga", "8c", 0.25, 0.25, 0.25], ["Sn", "24g", 0, 0.1532, 0.3525]], "relaxed_in": "r²SCAN", "starting_structure": "a calculated one from the Alexandria database"}, "ground_state": {"method": "r²SCAN", "program": "our DFT code", "energy_above_hull_meV_per_atom": 120, "magnetic_order": "none"}, "notes_on_the_results": {"notes": ["Within 1.5 eV of the Fermi level the density of states, per eV and atom and averaged over about 0.1 eV, is highest (0.63) at +1.40 eV. Within 1.5 eV of the Fermi level it is lowest (0.25) at +0.75 eV."]}, "run_times": {"this_property": ["Our DFT code, r²SCAN single point with density of states, 2 runs (17 atoms, 5×5×5 k-mesh, 10×10×10 k-mesh for the density of states): 15 to 39 s each on 16 vCPUs.", "Of these, the runs added for the analysis of the shells (methods run: r²SCAN) used 10 vCPU-minutes.", "Of these, the runs added for the analysis of the Fermi level (methods run: r²SCAN) used 4.0 vCPU-minutes.", "A calculation may also rest on runs that weren't added for it."]}}